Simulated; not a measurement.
{"formula": "Zr2CBi2", "space_group": "R-3m", "property": "electric field gradients and quadrupole couplings", "method": {"name": "r²SCAN+rVV10", "program": "dft", "known_error": "In our tests on 74 crystals, 83 quadrupole couplings of various elements lay typically 10% from the measured ones, and within 25% four times in five, though small ones can be far off."}, "notes": ["The gradients are for atoms at rest. Vzz is the tensor's principal value of largest size. A coupling is the size of eQVzz/h, for the isotope's tabulated quadrupole moment Q (Stone, IAEA, INDC(NDS)-0833, 2021, and for Bi arXiv:2503.19488). The gradients are calculated with harder PAW data than usual, which can change the gradients at elements other than Bi by about a tenth.", "Spin–orbit coupling is left out, which can move the gradients at and beside Bi. In our tests it moved some heavy elements' by next to nothing, and Bi's in Bi₂Se₃ by over half."], "caution": "Some of these results are doubtful; see the notes after them.", "structure": {"cell": {"a": 3.404, "c": 33.847}, "sites": [["Zr", "6c", 0, 0, 0.3699], ["C", "3a", 0, 0, 0], ["Bi", "6c", 0, 0, 0.2226]], "relaxed_in": "r²SCAN+rVV10", "starting_structure": "a calculated one from the Alexandria database"}, "values": {"sites": {"Zr": {"Vzz_1e21_V_per_m2": 2.63, "asymmetry": 0.0, "isotope": "91Zr", "quadrupole_coupling_size_MHz": 11.2, "highest_NQR_line_MHz": 3.35}, "C": {"Vzz_1e21_V_per_m2": -0.02}, "Bi": {"Vzz_1e21_V_per_m2": -88.9, "asymmetry": 0.0, "Vzz_axis": "along c", "isotope": "209Bi", "quadrupole_coupling_size_MHz": 907, "highest_NQR_line_MHz": 151}}}, "ground_state": {"method": "r²SCAN+rVV10", "program": "dft", "energy_above_hull_meV_per_atom": 9, "magnetic_order": "none"}, "notes_on_the_results": {"notes": ["By Löwdin's projections, Bi's p orbital along the axis of Vzz holds 1.36 electrons, and the two across it 0.95 each on average. These counts move charge from anions to cations, so they compare only between sites with like neighbours, and to about 0.03 electron. In our tests such counts followed large changes of a gradient, but not always those of about 10%.", "At Zr and C, a coarser mesh of k-points may change the gradient by up to a quarter, or by 0.04 × 10²¹ V/m² where it is small.", "At C the asymmetry comes out as 0.45. Only Vzz is given as a value, and it shows only that the gradient is near zero, since in a metal so small a one may be mostly the k-mesh's noise.", "The remaining notes are on the crystal's structure and ground state.", "The crystal's relaxation moved far from the starting structure.", "The crystal's relaxation began in space group C2/m with 5 atoms in the primitive cell, and ended within 0.03 Å of the higher symmetry of space group R-3m."]}, "run_times": {"this_property": ["r²SCAN+rVV10 single point with electric field gradients, 2 runs (5 atoms, 800 eV cutoff): 27 s (1,805 k-points) and 47 s (3,456 k-points) on 16 vCPUs (AMD EPYC).", "r²SCAN+rVV10 single point (5 atoms, 768 k-points): 16 s on 16 vCPUs (AMD EPYC).", "Together these used 24 vCPU-minutes."]}}